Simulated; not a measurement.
{"formula": "Cu2HgGeTeS3", "space_group": "Cm", "property": "Raman spectrum", "method": {"name": "harmonic modes at Γ, from force constants, Born charges and Raman tensors by perturbation theory in r²SCAN, with Placzek's formula for a powder's areas at 532 nm and 300 K, off resonance", "program": "The DFT code, with our own scripts for the modes, their symmetries and their areas", "known_error": "In our tests on 40 insulators, half of 110 measured Raman lines were met within 1.4%, and nine in ten within 7%."}, "notes": ["Strongest means of largest area. Widths aren't calculated, and a narrow line may stand taller.", "Only a few kinds of bond are examined in naming a mode's motion, so it may also stretch others.", "Copper's filled 3d levels lie too high in r²SCAN, which often makes the gap far too narrow, so the electrons' response may be several times too large.", "Stability away from Γ wasn't calculated.", "The values leave out spin–orbit coupling.", "The remaining notes are on the crystal's structure and ground state.", "r²SCAN puts Cu's and Ag's filled d levels too high, so such a compound's gap is typically 0.6 to 1.1 eV too narrow, and can close."], "caution": "Some of these results are doubtful; see the notes after them.", "values": {"lines_allowed_by_symmetry": 21, "strongest_line_cm-1": null, "strongest_line_percent_of_area": null, "strongest_line_efficiency_1e-9_per_cm_per_sr": null, "total_efficiency_1e-9_per_cm_per_sr": null, "lines": [{"frequency_cm-1": 34, "symmetry": "A″", "area_percent_of_strongest": null, "kinetic_energy_and_motion": "Hg 57%, Cu 20%, Te 17%"}, {"frequency_cm-1": 45, "symmetry": "A′", "area_percent_of_strongest": null, "kinetic_energy_and_motion": "Hg 48%, Cu 30%"}, {"frequency_cm-1": 52, "symmetry": "A′", "area_percent_of_strongest": null, "kinetic_energy_and_motion": "Hg 50%, Cu 17%, Ge 16%"}, {"frequency_cm-1": 74, "symmetry": "A″", "area_percent_of_strongest": null, "kinetic_energy_and_motion": "Cu 84%"}, {"frequency_cm-1": 95, "symmetry": "A′", "area_percent_of_strongest": null, "kinetic_energy_and_motion": "Cu 51%, Te 21%, Ge 19%"}, {"frequency_cm-1": 98, "symmetry": "A″", "area_percent_of_strongest": null, "kinetic_energy_and_motion": "Cu 58%, Ge 27%"}, {"frequency_cm-1": 130, "symmetry": "A′", "area_percent_of_strongest": null, "kinetic_energy_and_motion": "Cu 67%, Te 15%"}, {"frequency_cm-1": 132, "symmetry": "A″", "area_percent_of_strongest": null, "kinetic_energy_and_motion": "Cu 56%, Ge 19%, S 17%"}, {"frequency_cm-1": 139, "symmetry": "A′", "area_percent_of_strongest": null, "kinetic_energy_and_motion": "Cu 42%, Te 34%"}, {"frequency_cm-1": 161, "symmetry": "A″", "area_percent_of_strongest": null, "kinetic_energy_and_motion": "Te 54%, Cu 40%"}, {"frequency_cm-1": 167, "symmetry": "A′", "area_percent_of_strongest": null, "kinetic_energy_and_motion": "Te 34%, Cu 29%, Ge 24%"}, {"frequency_cm-1": 220, "symmetry": "A′", "area_percent_of_strongest": null, "kinetic_energy_and_motion": "Ge 38%, Te 36%, S 23%"}, {"frequency_cm-1": 225, "symmetry": "A″", "area_percent_of_strongest": null, "kinetic_energy_and_motion": "S 84%"}, {"frequency_cm-1": 236, "symmetry": "A′", "area_percent_of_strongest": null, "kinetic_energy_and_motion": "S 70%, Cu 16%; stretches Cu–S"}, {"frequency_cm-1": 249, "symmetry": "A′", "area_percent_of_strongest": null, "kinetic_energy_and_motion": "S 84%"}, {"frequency_cm-1": 256, "symmetry": "A″", "area_percent_of_strongest": null, "kinetic_energy_and_motion": "S 94%; stretches Cu–S"}, {"frequency_cm-1": 263, "symmetry": "A′", "area_percent_of_strongest": null, "kinetic_energy_and_motion": "S 93%"}, {"frequency_cm-1": 274, "symmetry": "A″", "area_percent_of_strongest": null, "kinetic_energy_and_motion": "S 90%; stretches Cu–S"}, {"frequency_cm-1": 318, "symmetry": "A′", "area_percent_of_strongest": null, "kinetic_energy_and_motion": "S 87%; stretches Ge–S"}, {"frequency_cm-1": 327, "symmetry": "A″", "area_percent_of_strongest": null, "kinetic_energy_and_motion": "S 73%, Ge 27%; stretches Ge–S"}, {"frequency_cm-1": 351, "symmetry": "A′", "area_percent_of_strongest": null, "kinetic_energy_and_motion": "S 72%, Ge 28%; stretches Ge–S"}], "optical_modes_by_where_symmetry_allows_them": {"Raman and infrared": "12A′ + 9A″"}, "mean_electronic_permittivity": null}, "structure": {"cell": {"a": 8.054, "b": 8.013, "c": 6.686, "beta": 125.65}, "sites": [["Cu", "4b", 0, 0.223, 0], ["Hg", "2a", 0.4894, 0, 0.4715], ["Ge", "2a", 0.9614, 0, 0.4617], ["Te", "2a", 0.3535, 0, 0.764], ["S", "2a", 0.8818, 0, 0.7364], ["S", "4b", 0.3461, 0.2755, 0.2049]], "relaxed_in": "r²SCAN", "starting_structure": "a calculated one from the Open Quantum Materials Database"}, "ground_state": {"method": "r²SCAN", "program": "dft", "energy_above_hull_meV_per_atom": 73, "magnetic_order": "none"}, "notes_on_the_results": {"notes": ["In r²SCAN the crystal has almost no gap, so any laser would be in resonance.", "In r²SCAN the least direct gap is only 0.20 eV, under our limit of 0.3 eV, below which the response to a field may not be converged.", "In r²SCAN the least direct gap is only 0.20 eV, under our limit of 0.7 eV, below which a response of third order depends strongly on the gap, and may not be converged. So the lines' areas, the permittivity and any longitudinal frequency are unsettled, and nothing that rests on them counts as a value.", "Its lines under 50 cm⁻¹ aren't counted among the strongest, in the shares or in the efficiencies. They lie close to the laser's own line, and their areas go nearly as the inverse square of an unsure frequency. As calculated, and in percent of the strongest line above 50 cm⁻¹, those areas are under 1 at 34 and 22 at 45 cm⁻¹.", "By the unsettled areas, the line of largest area above 50 cm⁻¹, at 318 cm⁻¹ and of symmetry A′, has an efficiency of 69388 × 10⁻⁹ per cm and steradian, and 20% of the area of all the transverse lines above 50 cm⁻¹. Together, they have 346748 × 10⁻⁹ per cm and steradian.", "The line at 52 cm⁻¹ is 86% as strong as the strongest, so a small error could make them change places.", "In the vibration at 318 cm⁻¹, with the largest move of an atom taken as 0.1 Å, the first-order changes of length include +0.11 Å for Ge–S (2.27 to 2.28 Å long), −0.05 to −0.03 Å for Cu–S (2.29 to 2.32 Å long, and changing most at 2.29), −0.02 to −0.01 Å for Hg–S (2.57 to 2.64 Å long, and changing most at 2.64) and −0.05 Å for Ge–Te (2.57 Å long).", "For the three strongest lines above 50 cm⁻¹ by the unsettled areas, the sites with at least 15% of the kinetic energy are: S2 (56%) and S1 (31%) in the A′ line at 318 cm⁻¹; Hg (50%), Cu (17%) and Ge (16%) in the A′ line at 52 cm⁻¹; S1 (81%) in the A′ line at 263 cm⁻¹. An element's sites are numbered in the structure's order.", "With a least direct gap of only 0.20 eV in r²SCAN, the Raman strengths are rough, and in our test a gap of 1.2 eV gave ZnO the wrong strongest line. They grow fast as a gap narrows, so any error in the gap shows in them, and a laser of 2.33 eV that is near the real gap, or above it, gives other strengths, by resonance.", "Polar modes are given at their transverse frequencies, with only the Raman area that is scattered within about 15 cm⁻¹ of those. Their longitudinal and oblique waves scatter at other frequencies, up to 361 cm⁻¹, and are left out of the lines, the total and the shares."]}, "run_times": {"this_property": ["r²SCAN DFPT Γ-point phonons with their ground state, 2 runs (8 atoms): 53 s (245 k-points) and 2.4 min (864 k-points) on 16 vCPUs (AMD EPYC).", "r²SCAN DFPT Γ-point phonons, permittivity and Born charges with their ground state (8 atoms, 245 k-points, further k-points of its own for the field's response): 4.8 min on 16 vCPUs (AMD EPYC).", "r²SCAN DFPT Raman tensors and χ⁽²⁾ with their ground state (8 atoms, 4×4×4 k-mesh, 448-point k-mesh for the density and further k-points of its own for the field's response): 29 min on 16 vCPUs (AMD EPYC).", "Together these used 9.8 vCPU-hours."]}}